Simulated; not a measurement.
{"property": "formation energy and charge levels of a defect in a 2D semiconductor or insulator", "host": "monolayer WSSe (Janus 2H)", "formula": "WSSe", "defect": "Ru on a site of W", "symbol": "Ru_W", "series": ["Atoms on a site of W, in monolayer WSSe, with what is put in changing", "Monolayers with Ru on the site of a cation, with the host changing"], "method": "Plane-wave PAW DFT in our DFT code, on a free-standing monolayer that repeats only in its plane, with no symmetry and no vibrations. r²SCAN+rVV10 made 94 rough relaxations in a cell of 48 sites at one k-point, from different sites, remade bonds, random moves and net spins, and from the lowest neutral shapes among 120 relaxations in a learned potential. The search had no starts from the learned potential PET-MAD. In 3,051 other cases its starts gave a neutral form over 0.1 eV (4% of a typical gap) below the other first starts' in 1.0%, and such a form of another defect in 2.4%. That test covered only neutral states. r²SCAN+rVV10 relaxed the lowest few at each charge in the main cell of 108 sites at Γ, and HSE06, which has no dispersion here, relaxed the lowest few of those, and each charge's shape at the next. r²SCAN+rVV10 also tried HSE06's lowest. rev-vdW-DF2 relaxed only r²SCAN+rVV10's lowest, or failing that HSE06's. Each of these three functionals has its own lattice, which is held. Forces were brought under 0.025 eV/Å. The charges from −2 to +2 were tried. The screened hybrid is a single point on HSE06's structure. It is r²SCAN with a share of exact exchange that follows the sheet's calculated screening, from 7% at short range to 100% at long range. Spin–orbit coupling is only in the values that name it, which are single points with any moment along the normal. Each listed charge's lowest state in the main cell was tested by our DFT code's search for lower electronic states. A charged cell is corrected to a lone defect by our own form of the dielectric-slab correction (after Komsa and others, Phys. Rev. X 4, 031044), with r²SCAN+rVV10's static polarisabilities and the far atoms' potentials.", "lab_check_and_known_error": "This kind missed its lab check for levels, sites and ionisation energies, and passed it for the type of doping. The levels were measured by tunnelling in Mo and W dichalcogenides on substrates, while these sheets are free, and are themselves uncertain by 0.1 to 0.35 eV. With spin–orbit shifts added, HSE06's one-electron levels missed 21 measured depths by 0.30 eV on average (14% of the gap, against a mark of 10%), mostly by being shallower, and ordered 87% of clearly different pairs rightly. Its charge transition levels missed 12 by 0.29 eV (15%), the screened hybrid's by 0.27 (14%), and both ordered only 55% rightly. HSE06 had the measured type of doping in 24 of 26 cases, and the site, shape or spin in 10 of 14, some of them measured on thicker crystals, and two hosts' ionisation energies missed by 3% on average. Before doubtful measurements were set aside those were 25 of 29, 10 of 15 and, for three hosts, 6%. No formation energy was checked against a measurement. In r²SCAN+rVV10, and mostly in Mo and W dichalcogenides, a cell about twice as large moved formation energies and levels by 0.02 eV on average (under 1% of the mean energy or gap), though a shallow carrier's can move by 0.2. In that functional VASP repeated 49 formation energies to 0.02 eV on average (0.7% of their mean size), and 99 levels to under 0.01 eV (0.3% of the gap). In 59 cases from across this kind, a search with three times the starts found an HSE06 state that was over 0.1 eV lower (4% of a typical gap) at 10 of 195 charges, by up to 0.85 eV, though at none in a Mo or W dichalcogenide.", "definitions": "A defect counts as named while its guests stay near their sites and no other atom leaves its own by most of a bond. Other defects of the same atoms, such as swaps, weren't searched in full. Charge transition levels are thermodynamic, between the lowest shapes and spins found at each charge, and include the weakly screened energy of charging a sheet in vacuum. Of the band gaps, only the screened hybrid's and G₀W₀'s have that energy too, so a level just beyond another method's edge (a negative depth) can be inside a free sheet's gap. The screened hybrid's depths can be a few tenths of an eV too large, as its gap is mostly wider than G₀W₀'s and lacks spin–orbit coupling. A substrate or a dielectric would narrow the gap, and make donors and acceptors shallower. A carrier spreads over the cell if its mean weight on the outer half of the atoms is over 60% of that on all. A charge that is only such a carrier isn't counted, and a method that doesn't hold a charge has no value for its levels. A defect that is positive at mid-gap acts as a donor, and one that is negative as an acceptor, while a neutral one may still be a deep trap. There two charges are given where a level lies within 0.1 eV, and a neutral defect's spread carrier counts as given up. The screening length is 2π times the in-plane polarisability. One-electron levels are Kohn–Sham eigenvalues above that method's valence band, aligned by the far atoms with no charge correction. They're among the ten bands on either side of the last filled one, less those that spread over the cell. Without spin or spin–orbit coupling each holds two electrons. HSE06's solid reservoirs have r²SCAN+rVV10's cells, which are scaled to its own minimum unless they hold layers, chains or molecules. In a limit that is rich in one of the host's elements, the monolayer sets the other's, and no further compound is considered. A method in which the monolayer is unstable against its elements has no such limits. Heights count from the bent sheet, and nearest atoms are in Å from the defect's middle, with z along the normal. Moments are Hirshfeld's. A small v is a vacancy.", "notes": ["HSE06 suits metals poorly, so its formation energies that rest on metallic Ru are less sure, though the levels don't rest on that. In HSE06, r²SCAN+rVV10 and rev-vdW-DF2 that metal has a cohesion of about 5.3, 6.7 and 7.2 eV an atom.", "In r²SCAN+rVV10 the level to the charge -2 lies well inside the conduction band, and isn't listed."], "host_values": {"vacuum": "Energies count from the mean of the two faces' vacuum levels. In HSE06 that of the S face, at positive z, lies 0.74 eV above the Se face's.", "lattice_constants_Å": {"HSE06": [3.222], "r²SCAN+rVV10": [3.234], "rev-vdW-DF2": [3.238]}, "bonds_in_HSE06_Å": {"W–S": [2.41], "W–Se": [2.52]}, "band_gap_eV": {"HSE06": 2.24, "screened hybrid": 2.76, "r²SCAN+rVV10": 1.85, "rev-vdW-DF2": 1.74, "r²SCAN+rVV10 with spin–orbit coupling": 1.58, "G₀W₀ from r²SCAN, on HSE06's structure": 2.54}, "valence_band_from_the_vacuum_eV": {"HSE06": -5.82, "screened hybrid": -6.12, "r²SCAN+rVV10": -5.67, "rev-vdW-DF2": -5.64, "r²SCAN+rVV10 with spin–orbit coupling": -5.43}, "static_screening_length_in_r²SCAN+rVV10_Å": 41.2, "formation_energy_eV_per_formula_unit": {"HSE06": -2.31, "r²SCAN+rVV10": -2.05, "rev-vdW-DF2": -1.95}}, "formation_energy_when_neutral_eV": {"from hcp Ru and bcc W": {"HSE06": 2.27, "r²SCAN+rVV10": 2.43, "rev-vdW-DF2": 2.39}}, "charge_with_the_Fermi_level_at_mid_gap": {"HSE06": "0", "screened hybrid": "0", "r²SCAN+rVV10": "0", "rev-vdW-DF2": "0"}, "charges_stable_within_the_gap": {"HSE06": [1, 0, -1], "screened hybrid": [2, 1, 0, -1]}, "charge_transition_levels": [{"transition": "(+2/+1)", "from_the_vacuum_eV": {"HSE06": -5.92, "screened hybrid": -5.91, "r²SCAN+rVV10": -5.9, "rev-vdW-DF2": -5.9, "r²SCAN+rVV10 with spin–orbit coupling": -5.89}, "above_the_valence_band_eV": {"HSE06": -0.11, "screened hybrid": 0.2, "r²SCAN+rVV10": -0.24, "rev-vdW-DF2": -0.26, "r²SCAN+rVV10 with spin–orbit coupling": -0.46}, "below_the_conduction_band_eV": {"HSE06": 2.34, "screened hybrid": 2.56, "r²SCAN+rVV10": 2.09, "rev-vdW-DF2": 2.01, "r²SCAN+rVV10 with spin–orbit coupling": 2.04}}, {"transition": "(+1/0)", "from_the_vacuum_eV": {"HSE06": -5.05, "screened hybrid": -5.02, "r²SCAN+rVV10": -5.02, "rev-vdW-DF2": -5.1, "r²SCAN+rVV10 with spin–orbit coupling": -5.01}, "above_the_valence_band_eV": {"HSE06": 0.76, "screened hybrid": 1.09, "r²SCAN+rVV10": 0.65, "rev-vdW-DF2": 0.54, "r²SCAN+rVV10 with spin–orbit coupling": 0.41}, "below_the_conduction_band_eV": {"HSE06": 1.48, "screened hybrid": 1.67, "r²SCAN+rVV10": 1.2, "rev-vdW-DF2": 1.21, "r²SCAN+rVV10 with spin–orbit coupling": 1.17}}, {"transition": "(0/-1)", "from_the_vacuum_eV": {"HSE06": -3.8, "screened hybrid": -3.83, "r²SCAN+rVV10": -3.87, "rev-vdW-DF2": -3.91, "r²SCAN+rVV10 with spin–orbit coupling": -3.87}, "above_the_valence_band_eV": {"HSE06": 2.01, "screened hybrid": 2.29, "r²SCAN+rVV10": 1.8, "rev-vdW-DF2": 1.73, "r²SCAN+rVV10 with spin–orbit coupling": 1.55}, "below_the_conduction_band_eV": {"HSE06": 0.23, "screened hybrid": 0.48, "r²SCAN+rVV10": 0.05, "rev-vdW-DF2": 0.01, "r²SCAN+rVV10 with spin–orbit coupling": 0.03}}], "agreement_of_the_methods": "HSE06, r²SCAN+rVV10 and rev-vdW-DF2 agree on the sign of the formation energy from the elements, and span 0.16 eV, or 7% of the largest. HSE06, screened hybrid, r²SCAN+rVV10 and rev-vdW-DF2 agree on its charge at mid-gap. From the vacuum, the 4 functionals' (+2/+1) levels span 0.02 eV, or 1% of HSE06's gap. From the vacuum, the 4 functionals' (+1/0) levels span 0.08 eV, or 4% of HSE06's gap. From the vacuum, the 4 functionals' (0/-1) levels span 0.11 eV, or 5% of HSE06's gap.", "states": [{"charge": 2, "method": "HSE06", "net_spin_μB": 0, "structure": "One Ru lies on a site of W, with 3 S at 2.38 Å, 3 Se at 2.48 Å and 6 W at 3.23 Å.", "Bader_charges_e": ["Ru +0.38"], "one_electron_levels_in_the_gap_eV": {"HSE06": ["1.33: empty, 54% on W, 16% on Se, 15% on Ru, 15% on S", "1.43 (×2): empty, 39% on W, 22% on Ru, 22% on Se, 16% on S", "2.10 (×2): empty, 32% on Se, 29% on Ru, 21% on S, 18% on W"], "r²SCAN+rVV10 with spin–orbit coupling": ["0.71 (×2): empty", "0.74 (×2): empty", "0.84 (×2): empty", "1.28 (×2): empty", "1.33 (×2): empty"]}, "charge_correction_eV": 3.02, "nearest_atoms": ["Ru 0.00 0.00 0.10", "S 0.00 1.85 1.60", "S 1.60 -0.92 1.60", "S -1.60 -0.92 1.60", "Se 1.60 -0.92 -1.56", "Se -1.60 -0.92 -1.56", "Se 0.00 1.84 -1.56", "W 1.60 2.81 0.11", "W -1.61 2.81 0.11", "W 1.63 -2.79 0.11", "W -3.23 -0.01 0.11", "W -1.63 -2.79 0.11", "W 3.23 -0.01 0.11"]}, {"charge": 1, "method": "HSE06", "net_spin_μB": 1, "structure": "One Ru lies 0.17 Å sideways from a site of W, with 3 S at 2.34 and 2.39 (×2) Å, 3 Se at 2.44 and 2.50 (×2) Å and 6 W at 3.10 (×2), 3.21 (×2) and 3.43 (×2) Å.", "largest_moments_μB": ["W 0.29", "W 0.29", "Ru 0.23"], "Bader_charges_e": ["Ru +0.41"], "one_electron_levels_in_the_gap_eV": {"HSE06": ["0.48: up, filled, 49% on W, 19% on Se, 17% on S, 15% on Ru", "1.65: up, empty, 48% on W, 18% on Ru, 18% on Se, 15% on S", "1.82: up, empty, 41% on W, 25% on Se, 20% on Ru, 14% on S", "2.14: up, empty, 35% on W, 28% on Se, 20% on Ru, 17% on S", "1.53: down, empty, 52% on W, 17% on Se, 16% on S, 15% on Ru", "1.70: down, empty, 46% on W, 21% on Ru, 18% on Se, 15% on S", "1.91: down, empty, 38% on W, 27% on Se, 21% on Ru, 14% on S"], "r²SCAN+rVV10 with spin–orbit coupling": ["0.39: filled", "0.92: empty", "0.99: empty", "1.04: empty", "1.14: empty", "1.22: empty", "1.36: empty", "1.47: empty"]}, "charge_correction_eV": 0.76, "nearest_atoms": ["Ru 0.00 0.00 0.10", "S 1.54 -1.09 1.57", "S -1.54 -1.09 1.57", "S 0.00 1.77 1.63", "Se 1.54 -1.10 -1.53", "Se -1.54 -1.10 -1.53", "Se 0.00 1.75 -1.60", "W -1.59 2.66 0.10", "W 1.59 2.66 0.10", "W 3.21 -0.18 0.10", "W -3.21 -0.18 0.11", "W 1.61 -3.03 0.11", "W -1.61 -3.03 0.11"]}, {"charge": 0, "method": "HSE06", "net_spin_μB": 0, "structure": "One Ru lies 0.30 Å sideways from a site of W, with 3 S at 2.31 and 2.40 (×2) Å, 3 Se at 2.41 and 2.51 (×2) Å and 6 W at 3.00 (×2), 3.20 (×2) and 3.58 (×2) Å.", "Bader_charges_e": ["Ru +0.41"], "one_electron_levels_in_the_gap_eV": {"HSE06": ["0.70: filled, 55% on W, 17% on S, 17% on Se, 11% on Ru", "1.90: empty, 50% on W, 18% on Ru, 17% on Se, 15% on S", "2.14: empty, 53% on W, 25% on Se, 11% on Ru, 11% on S"], "r²SCAN+rVV10 with spin–orbit coupling": ["0.60 (×2): filled", "1.23 (×2): empty", "1.43 (×2): empty", "1.55 (×2): empty"]}, "nearest_atoms": ["Ru 0.00 0.00 0.10", "S -1.48 -1.23 1.53", "S 1.48 -1.23 1.53", "S 0.00 1.70 1.66", "Se -1.48 -1.24 -1.51", "Se 1.48 -1.24 -1.51", "Se 0.00 1.68 -1.64", "W 1.58 2.55 0.09", "W -1.58 2.55 0.09", "W 3.18 -0.32 0.10", "W -3.18 -0.32 0.10", "W 1.57 -3.22 0.10", "W -1.57 -3.22 0.10", "S 3.19 1.56 1.61", "S -3.19 1.56 1.61"], "next_states_found": [{"higher_by_eV": {"HSE06": 0.22}, "net_spin_μB": 2, "structure": "One Ru lies 0.15 Å sideways from a site of W, with 3 S at 2.36 (×2) and 2.39 Å, 3 Se at 2.47 (×2) and 2.51 Å and 6 W at 3.10 (×2), 3.29 (×2) and 3.39 (×2) Å."}, {"higher_by_eV": {"HSE06": 0.28}, "net_spin_μB": 0, "structure": "One Ru lies 0.16 Å sideways from a site of W, with 3 S at 2.36 (×2) and 2.39 Å, 3 Se at 2.47 (×2) and 2.51 Å and 6 W at 3.10 (×2), 3.29 (×2) and 3.39 (×2) Å. Its moments are opposed (a broken-symmetry state), so this isn't a true gap between multiplets."}]}, {"charge": -1, "method": "HSE06", "net_spin_μB": 1, "structure": "One Ru lies 0.29 Å sideways from a site of W, with 3 S at 2.32 and 2.38 (×2) Å, 3 Se at 2.44, 2.49 and 2.51 Å and 6 W at 2.99, 3.04, 3.19, 3.31, 3.55 and 3.58 Å.", "largest_moments_μB": ["Ru 0.31", "W 0.29", "W 0.11", "Se 0.08"], "Bader_charges_e": ["Ru +0.46"], "one_electron_levels_in_the_gap_eV": {"HSE06": ["0.90: up, filled, 51% on W, 18% on Se, 17% on S, 14% on Ru", "1.39: up, filled, 50% on W, 18% on Se, 17% on Ru, 15% on S", "0.94: down, filled, 51% on W, 17% on Se, 16% on S, 15% on Ru", "2.19: down, empty, 57% on W, 15% on Se, 14% on Ru, 13% on S"], "r²SCAN+rVV10 with spin–orbit coupling": ["0.78: filled", "0.83: filled", "1.15: filled", "1.51: empty", "1.54: empty"]}, "charge_correction_eV": 0.76, "nearest_atoms": ["Ru 0.00 0.00 0.11", "S 1.54 -1.18 1.51", "S -1.47 -1.21 1.53", "S 0.05 1.72 1.67", "Se 1.53 -1.18 -1.49", "Se -1.46 -1.21 -1.51", "Se 0.05 1.69 -1.65", "W -1.55 2.55 0.10", "W 1.65 2.55 0.10", "W -3.18 -0.30 0.10", "W 3.30 -0.30 0.11", "W 1.63 -3.19 0.10", "W -1.54 -3.20 0.10", "S -3.16 1.57 1.61"], "next_states_found": [{"higher_by_eV": {"HSE06": 0.08}, "net_spin_μB": 1, "structure": "One Ru lies 0.11 Å along the normal and 0.35 Å sideways from a site of W, with 3 S at 2.27, 2.37 and 2.39 Å, 3 Se at 2.39, 2.63 and 2.81 Å and 6 W at 2.95, 2.99, 3.15, 3.25, 3.60 and 3.64 Å."}, {"higher_by_eV": {"HSE06": 0.21}, "net_spin_μB": 3, "structure": "One Ru lies 0.10 Å along the normal from a site of W, with 3 S at 2.32 Å, 3 Se at 2.58 Å and 6 W at 3.26 Å."}]}], "lowest_neutral_shapes_of_the_search": [{"method": "r²SCAN+rVV10, roughly, in the small cell", "above_the_lowest_eV": 0.0, "net_spin_μB": 0, "structure": "One Ru lies 0.29 Å sideways from a site of W, with 3 S at 2.32 and 2.41 (×2) Å, 3 Se at 2.42 and 2.52 (×2) Å and 6 W at 3.02 (×2), 3.22 (×2) and 3.58 (×2) Å."}, {"method": "r²SCAN+rVV10, roughly, in the small cell", "above_the_lowest_eV": 0.17, "net_spin_μB": 2, "structure": "One Ru lies 0.15 Å sideways from a site of W, with 3 S at 2.37 (×2) and 2.41 Å, 3 Se at 2.48 (×2) and 2.52 Å and 6 W at 3.12 (×2), 3.29 (×2) and 3.41 (×2) Å."}, {"method": "r²SCAN+rVV10, roughly, in the small cell", "above_the_lowest_eV": 0.36, "net_spin_μB": 0, "structure": "One Ru lies 0.21 Å along the normal and 0.14 Å sideways from a site of W, with 3 S at 2.33 Å, 3 Se at 2.48 (×2) and 3.12 Å and 6 W at 3.12 (×2), 3.27 (×2) and 3.34 (×2) Å."}, {"method": "r²SCAN+rVV10, roughly, in the small cell", "above_the_lowest_eV": 0.52, "net_spin_μB": 0, "structure": "One Ru lies 0.23 Å along the normal and 0.23 Å sideways from a site of W, with 2 S at 2.39 Å, 3 Se at 2.41 (×2) and 2.44 Å and 6 W at 3.06 (×2), 3.24 (×2) and 3.46 (×2) Å. From it, that site's other neighbours are 1 S at 3.13 Å."}], "run_times": ["r²SCAN+rVV10 single point in our DFT code (48 atoms): 16 s on 4 vCPUs (AMD EPYC).", "r²SCAN+rVV10 rough relaxations of the search, up to eight in turn, in our DFT code, 20 runs (48 atoms): 79 to 1,560 s each on 4 vCPUs (AMD EPYC 9755).", "relaxations with a learned potential, and not DFT (48 atoms): 3 s on one shared H100.", "r²SCAN+rVV10 single point in our DFT code, 6 runs (108 atoms): 33 to 153 s each on 16 vCPUs (AMD EPYC, AMD EPYC 9755).", "r²SCAN+rVV10 relaxation in our DFT code, 13 runs (108 atoms): 86 to 367 s each on 16 vCPUs (AMD EPYC 9755).", "HSE06 single point in our DFT code (108 atoms): 14 s on one H200.", "HSE06 relaxation in our DFT code, 12 runs (108 atoms): 12 to 25 s each on one H100.", "HSE06 search for a lower electronic state in our DFT code, 5 runs (108 atoms): 35 to 65 s each on one H100.", "r²SCAN+rVV10 search for a lower electronic state in our DFT code, 5 runs (108 atoms): 397 to 780 s each on 16 vCPUs (AMD EPYC 9755).", "screened hybrid single point in our DFT code (108 atoms): 34 s on one H200.", "screened hybrid single point with a search for a lower electronic state in our DFT code, 4 runs (108 atoms): 36 to 112 s each on one H100.", "rev-vdW-DF2 single point in our DFT code (108 atoms): 26 s on 16 vCPUs (AMD EPYC).", "rev-vdW-DF2 relaxation with a search for a lower electronic state in our DFT code, 4 runs (108 atoms): 120 to 413 s each on 16 vCPUs (AMD EPYC 9755).", "r²SCAN+rVV10 spin–orbit single point in our DFT code (108 atoms): 15 s on one H200.", "r²SCAN+rVV10 spin–orbit single point with a search for a lower electronic state in our DFT code, 4 runs (108 atoms): 18 to 48 s each on one H100."]}